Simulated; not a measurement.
{"formula": "Cu2MnSnSe2S2", "space_group": "C2", "property": "piezoelectric response", "method": {"name": "r²SCAN, from the Berry phases and stresses of strained cells, the Born charges and the vibrations at Γ, at 0 K, with those charges from Berry phases, and with the electronic permittivity in PBEsol+U (U = 3.9 eV on Mn), in its magnetic order", "program": "dft", "known_error": "In our tests of r²SCAN on three crystals like wurtzite, d₃₃ was 2 to 20% from the measured one, and a soft crystal's coefficients, or those whose electrons' and atoms' parts largely cancel, can be much further off; none of those tests was on a magnet."}, "notes": ["The coefficients are the independent ones of one domain, in Voigt's notation, with x along a and y in the plane of a and b. e is for a held strain, and d for a free crystal. Both change sign in the inverted crystal.", "The values leave out spin–orbit coupling.", "The remaining notes are on the crystal's structure and ground state.", "r²SCAN can choose the wrong magnetic order, or give one to a crystal that really has none."], "caution": "Some of these results are doubtful; see the notes after them.", "values": {"largest_longitudinal_e_C_per_m2": null, "largest_longitudinal_d_pC_per_N": null, "largest_shear_d_pC_per_N": null, "size_of_hydrostatic_d_pC_per_N": null, "largest_longitudinal_g_mV_m_per_N": null, "largest_thickness_coupling_k2_percent": null, "largest_shear_thickness_coupling_k2_percent": null, "largest_clamped_film_e31f_C_per_m2": null, "largest_harvesting_figure_GPa": null, "e_C_per_m2": null, "d_pC_per_N": null}, "structure": {"cell": {"a": 12.428, "b": 5.614, "c": 5.63, "beta": 116.69}, "sites": [["Cu", "4c", 0.2503, 0, 0.2788], ["Mn", "2a", 0, 0.4815, 0], ["Sn", "2b", 0, 0.0066, 0.5], ["Se", "4c", 0.138, 0.746, 0.8919], ["S", "4c", 0.1333, 0.2512, 0.3821]], "relaxed_in": "r²SCAN", "starting_structure": "a calculated one from the Open Quantum Materials Database"}, "ground_state": {"method": "r²SCAN", "program": "dft", "energy_above_hull_meV_per_atom": 25, "magnetic_order": "antiferromagnetic"}, "notes_on_the_results": {"notes": ["Perturbation theory here doesn't take r²SCAN with spin, so the electronic permittivity, on which k² and g rest in part, is PBEsol+U's. HSE06 gave no electronic permittivity. The response to a field didn't converge with the k-points of our usual mesh, and no finer one was run. So PBEsol stood in for HSE06, with a U of 3.9 eV on Mn. In our tests PBEsol+U's value was 8 to 34% above HSE06's in seven magnets, and 81% in one with a narrow gap, so it doesn't compare well with another crystal's in HSE06.", "The numbers that follow are only as calculated, and are too unsure to count as results. In PBEsol+U the gap is only 0.05 eV, under our limit of 0.1 eV, below which the response to a field may not be converged.", "Piezoelectric stress coefficients, with x along a and y in the plane of a and b: e₁₄ = −0.02, e₁₆ = 0.09, e₂₁ = 0.12, e₂₂ = 0.02, e₂₃ = −0.14, e₂₅ = −0.06, e₃₄ = −0.11 and e₃₆ = −0.09 C/m². Strain coefficients, for a free crystal, as calculated but too unsure to count: d₁₄ = −0.5, d₁₆ = 2.8, d₂₁ = 1.9, d₂₂ = 0.9, d₂₃ = −2.8, d₂₅ = −1.2, d₃₄ = −3.3 and d₃₆ = −2.9 pC/N.", "Elastic constants, with the atoms free and no field: C₁₁ = 96.4, C₁₂ = 56.6, C₁₃ = 45.0, C₂₂ = 84.4, C₂₃ = 58.3, C₃₃ = 95.8, C₄₄ = 34.4, C₅₅ = 21.1, C₆₆ = 33.2, C₁₅ = −7.5, C₂₅ = −0.8, C₃₅ = 8.4 and C₄₆ = −1.2 GPa.", "The longitudinal e is largest in size along (x, y, z) = (0.20, 0.56, 0.80), at −0.15 C/m². Of that, +0.66 comes from the electrons with the atoms held, and −0.81 from the atoms' shifts.", "A plate's most nearly longitudinal thickness vibration has a coupling k² of up to 0.1%, with the plate's normal along (x, y, z) = (0.20, 0.55, 0.81). Along it, the static permittivity with the cell held is 16.6, and the stiffness against stretching is 110 GPa. A shear thickness vibration's k² is up to 0.4%, with the normal along (x, y, z) = (−0.35, 0.71, 0.61). Its motion is along (x, y, z) = (0.88, 0.04, 0.48), with an e of 0.15 C/m² in size and a stiffness at zero field of 31.9 GPa. The static permittivity along that normal is 18.0.", "In a film that its substrate holds in the plane, the transverse coefficient e₃₁,f, which is the charge on its faces for a stretch in the plane, is up to 0.17 C/m² in size, with the film's normal along b. With that normal, e₃₁,f is −0.17 C/m² for a stretch along (x, y, z) = (0.22, 0.00, 0.97), against +0.12 for one across that. Of the −0.17, +0.63 comes from the electrons with the atoms held, and −0.80 from the atoms' shifts. The harvesting figure e₃₁,f²/ε is up to 0.18 GPa, with the normal along b, where the film's relative permittivity is 17.2.", "In size, the largest longitudinal d is 2.3 pC/N, along (x, y, z) = (0.17, 0.54, 0.82). The largest voltage coefficient g of a plate with electrodes on its faces, which is d over the free crystal's permittivity, both along its normal, is 15.9 mV m/N, along (x, y, z) = (0.18, 0.54, 0.82). The largest shear coefficient of any cut is 4.9 pC/N in size, with the field along (x, y, z) = (−0.36, 0.72, 0.59), and the shear in a plane that contains the field. The hydrostatic coefficient, which is the polarisation that an equal pressure on all sides gives, is 0.1 pC/N in size. For a field along the polar axis, in whichever sense gives the larger result, the least of the three principal strain coefficients is −2.0 pC/N.", "The electrons' and the atoms' parts largely cancel, so e and the figures that follow from it are rough.", "A comparison in PBEsol, with a U of 3.9 eV on Mn, on the crystal relaxed again, gave no result. In PBEsol+U the crystal has no gap, so it screens a steady field completely. That relaxation, and any run in PBEsol with phonons or Berry phases, count in this record's times, but not in its values.", "The remaining notes are on the crystal's structure and ground state.", "Without a U, the gap in r²SCAN of a compound with moments on an open d shell can be several times too narrow."]}, "run_times": {"this_property": ["r²SCAN finite-difference Γ-point phonons with their ground state (16 atoms, 120 k-points, spin-polarised): 19 min on 16 vCPUs (Intel Xeon).", "r²SCAN single point with Berry-phase polarisation, 34 runs (16 atoms, spin-polarised): from 68 s (8×8×8 k-mesh) to 9.4 min (7×7×7 k-mesh) on 16 vCPUs, summing to 2.4 h.", "HSE06 single point (16 atoms, 30 k-points, spin-polarised): 86 s on 16 vCPUs (Intel Xeon).", "HSE06 DFPT permittivity and Born charges with their ground state (16 atoms, 30 k-points, spin-polarised): 93 min on 32 vCPUs (Intel Xeon).", "PBEsol+U single point, 6 runs (16 atoms, spin-polarised): from 10 s (25 k-points, light settings) to 24 s (30 k-points) on 4 vCPUs, summing to 1.8 min.", "PBEsol+U single point, 2 runs (16 atoms, 288 k-points, spin-polarised): 32 to 70 s each on 16 vCPUs.", "PBEsol+U search for the lowest filling of the orbitals, 3 runs (16 atoms, 15 k-points, spin-polarised, light settings): 15 to 36 s each on 4 vCPUs, summing to 83 s.", "PBEsol+U single point with band energies, 5 runs (16 atoms, 288 k-points, spin-polarised): from 28 s (bands at 5 k-points) to 3.7 min (bands at 183 k-points) on 16 vCPUs, summing to 7.0 min.", "PBEsol+U DFPT permittivity and Born charges with their ground state (16 atoms, 120 k-points, 560-point k-mesh for the density and further k-points of its own for the field's response, spin-polarised): 14 min on 32 vCPUs (Intel Xeon).", "PBEsol+U relaxation (16 atoms, 120 k-points, spin-polarised, 7 steps): 49 s on 16 vCPUs (AMD EPYC).", "Together these used 104 vCPU-hours."]}}